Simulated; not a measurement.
{"formula": "FeSe2F2", "space_group": "Cmmm", "property": "altermagnetism and spin splitting", "method": {"name": "r²SCAN+rVV10", "program": "The DFT code and BoltzTraP2 26.3.1", "known_error": "Its classing of a given order agreed with a second analysis for all 137 antiferromagnets in our tests, and r²SCAN overstated the largest splitting by 40% in the one metal that we set against photoemission (Yang et al., arXiv:2405.12575)."}, "notes": ["In the calculated order, spins are opposed in all of the Fe–Fe pairs at 3.75 Å and in none at 5.31 Å. The real crystal's pattern can be another.", "An element's sites are numbered as they come in the structure.", "The remaining notes are on the crystal's structure and ground state.", "Without a U, r²SCAN+rVV10 can turn an insulating oxide or halide with moments into a metal.", "r²SCAN+rVV10 can give a metal moments that are too large, or that the real one lacks, and can choose the wrong order."], "caution": "Some of these results are doubtful; see the notes after them.", "structure": {"cell": {"a": 7.502, "b": 7.514, "c": 6.694}, "sites": [["Fe", "4e", 0.25, 0.25, 0], ["Se", "4h", 0.2348, 0, 0.5], ["Se", "4j", 0, 0.2326, 0.5], ["F", "4g", 0.1962, 0, 0], ["F", "4i", 0, 0.304, 0]], "relaxed_in": "r²SCAN+rVV10", "starting_structure": "a calculated one from the Alexandria database"}, "values": {"is_altermagnet": true, "largest_spin_moment_within_a_sphere_μB": 3.46, "wave_type": "d", "mean_splitting_in_the_top_1_eV_of_filled_states_eV": 0.041, "mean_splitting_in_the_bottom_1_eV_of_empty_states_eV": 0.018, "largest_splitting_in_those_filled_states_eV": 0.214, "largest_spin_polarisation_of_a_current_percent": 6, "is_clearly_below_other_sorts_of_order": true, "best_other_order_less_best_altermagnet_meV_per_magnetic_atom": 6.6}, "ground_state": {"method": "r²SCAN+rVV10", "program": "dft", "energy_above_hull_meV_per_atom": 254, "magnetic_order": "antiferromagnetic"}, "notes_on_the_results": {"notes": ["Those differ slightly, which adds to the error of any difference between the runs, and can by itself fail a check.", "It is an altermagnet, of d-wave type. No translation or inversion takes one spin's atoms to the other's, but a twofold rotation does. So the two spins' bands are split, with a sign that changes across two surfaces through Γ. Of the orders that were searched, the best that isn't an altermagnet lies 6.6 meV per Fe higher. That compares the best order of each sort on the structure and k-points of the search's rougher runs, and so leaves out what each gains by relaxing. The two oppose about the same shares of the near pairs of spins, so a list of orders by those shares may show them as one. An order that alternates from cell to cell is no altermagnet. For each of the 5 distinct ways to double the cell, the one that is most like this order was also run, with no atom moved from this order's own relaxed structure. The lowest of those, which alternates across the (001) planes, lies 6.6 meV per Fe higher. The energy that is given for the best other order counts the lowest of the doubled cells too.", "The splittings leave out spin–orbit coupling, and are between each band and the same band of the other spin at its k-point. A mean splitting is over a mesh of 1,009 k-points that is skewed to keep off the planes where symmetry allows no splitting. The largest splitting found in the top 1 eV of the filled states is 0.21 eV, between −0.29 and −0.08 eV from the Fermi level, at a point near k = (0.08, 0.67, 0.05). Bands are paired in order of energy, which understates a splitting where they cross. By BoltzTraP2, at 300 K and with one relaxation time for both spins, a current is polarised by up to 6%, one way along [1 1 0] and the other way along [1 −1 0]. Here k is in the reciprocal axes of the conventional cell.", "Its class and wave type belong to the distorted crystal, and can be others in space group P4/mbm, with which the relaxation began.", "The remaining notes are on the crystal's structure and ground state.", "The crystal's relaxation began in space group P4/mbm with 10 atoms in the primitive cell, and didn't keep that symmetry."]}, "run_times": {"this_property": ["r²SCAN+rVV10 single point with band energies (10 atoms, 500 k-points, bands at 504 k-points, spin-polarised): 36 s on 16 vCPUs (AMD EPYC).", "BoltzTraP2, band interpolation and Boltzmann transport for one spin (10 atoms, 6 bands, 328 irreducible k-points): 3 s on 16 vCPUs (AMD EPYC).", "r²SCAN+rVV10 single point, 3 runs (spin-polarised): from 14 s (10 atoms, 256 k-points) to 33 s (20 atoms, 128 k-points) on 16 vCPUs (AMD EPYC), summing to 66 s.", "r²SCAN+rVV10 single point, 3 runs (20 atoms, 128 k-points, spin-polarised): 37 to 68 s each on 16 vCPUs (AMD EPYC), summing to 2.8 min.", "Together these used 72 vCPU-minutes."]}}